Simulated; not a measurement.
{"formula": "RbUTiTe5", "space_group": "Pmma", "property": "relaxed structure and formation energy", "method": {"name": "r²SCAN+rVV10", "program": "dft", "known_error": "On compounds of Pa to Cm in our tests, with or without rVV10, it missed over 50 measured formation enthalpies by 0.07 to 0.08 eV per atom and 147 volumes by 2.2% on average. Its competing phases and elements may have used any of our builds. Put on one zero, their energies agreed within 0.13 meV per atom in nine of ten, but about one magnetic run in fifty ended in another state."}, "notes": ["A learned potential took the relaxation's first steps, and DFT finished it. No distortion of lower symmetry was looked for, except any that an order of spins or orbitals brings, so the crystal may be unstable against one.", "The values with spin–orbit coupling rest on a further run, with no atom moved and the spins started along c. All the others leave it out. With Pa to Cm we haven't tested the coupling's effect on the formation energy against measurement, and it can differ much between functionals and between programs.", "The hull is built from a list of measured and predicted phases of these elements, in the same method. Most of those were relaxed by a learned potential and then loosely by DFT, which in a few left the potential's cell as it was.", "In our tests the cohesive energies of 22 transition metals missed by 0.4 eV per atom on average, and a compound carries its elements' errors in proportion.", "In our tests the cohesive energies of Th to Cm missed by up to 1 eV per atom.", "The states at the Fermi level are averaged over about 0.1 eV.", "A label such as Te1 counts that element's sites, in the structure's order.", "The formation energy is relative to bcc Rb, α-U, ω-Ti (lower in r²SCAN+rVV10 than its usual form) and trigonal Te.", "Our list of phases has no other structure of this formula, so none was compared.", "A partly filled 5f shell has several states in r²SCAN, and a calculation can end in one that is up to 0.1 eV per atom above the lowest, with another gap and another ranking of the magnetic orders. In our tests, r²SCAN's volumes for metals with moments on uranium ran from 4% too small to 7% too large.", "The moments on uranium are the spins alone, without the orbital moment, which opposes the spin and is usually as large or larger. The real moments on uranium, and their order, may be quite different, and in many such metals they vanish.", "Uranium has no stable isotope, so this crystal is radioactive.", "r²SCAN+rVV10 can give a metal moments that are too large, or that the real one lacks, and can choose the wrong order."], "caution": "Some of these results are doubtful; see the notes after them.", "structure": {"cell": {"a": 6.129, "b": 8.249, "c": 10.36}, "sites": [["Rb", "2e", 0.25, 0, 0.2176], ["U", "2f", 0.25, 0.5, 0.6694], ["Ti", "2b", 0, 0.5, 0], ["Te", "2f", 0.25, 0.5, 0.2233], ["Te", "4h", 0, 0.2428, 0.5], ["Te", "4k", 0.25, 0.2518, 0.8919]], "relaxed_in": "r²SCAN+rVV10", "before_relaxation": {"source": "a calculated one, made by putting other elements into a structure from the Materials Project or the Crystallography Open Database and relaxing it with the learned potential PET-OMat", "space_group": "Pmma", "cell": {"a": 6.1, "b": 8.594, "c": 10.386}, "sites": [["Rb", "2e", 0.25, 0, 0.2217], ["U", "2f", 0.25, 0.5, 0.6716], ["Ti", "2b", 0, 0.5, 0], ["Te", "2f", 0.25, 0.5, 0.2253], ["Te", "4h", 0, 0.2545, 0.5], ["Te", "4k", 0.25, 0.2601, 0.8902]]}}, "values": {"formation_energy_eV_per_atom": -0.985, "energy_above_hull_meV_per_atom": 0, "cohesive_energy_eV_per_atom": 4.02, "band_gap_eV": 0.0, "states_at_fermi_level_per_eV_per_atom": 0.3, "unenhanced_sommerfeld_coefficient_mJ_per_K2_per_mol_of_atoms": 0.71, "density_g_per_cm3": 6.4, "volume_Å3_per_atom": 32.74, "magnetic_order": "antiferromagnetic", "kind_of_order_is_decided_in_this_method": false, "net_moment_μB_per_formula_unit": 0.0, "formation_energy_with_spin_orbit_eV_per_atom": -0.987, "band_gap_with_spin_orbit_eV": 0.0, "states_at_fermi_level_with_spin_orbit_per_eV_per_atom": 0.3, "dimensions_of_bonding": 3, "is_polar": false, "nearest_neighbours_Å": {"Ti–Te": 2.77, "Te–Te": 3.06, "U–Te": 3.08, "Rb–Te": 3.86}, "neighbours": {"Rb": "12 Te at 3.86 to 4.12 Å", "U": "8 Te (2 at 3.08, 4 at 3.15 and 2 at 3.26 Å)", "Ti": "6 Te (2 at 2.77 and 4 at 2.79 Å) and 2 Ti at 3.06 Å [TiTe₆ octahedron, angles 86 to 94°]", "Te1": "2 Ti at 2.77 Å (67° apart), 2 U at 3.26 Å and 2 Rb at 4.12 Å", "Te2": "2 Te at 3.06 Å, 2 U at 3.15 Å and 2 Rb at 3.86 Å", "Te3": "2 Ti at 2.79 Å (67° apart), 1 U at 3.08 Å and 3 Rb (2 at 3.87 and 1 at 3.96 Å)"}, "shortest_distances_of_other_pairs_Å": {"U–Ti": 3.75}, "lowest_mixture_of_other_formulas": [{"formula": "TiTe2", "space_group": "P-3m1", "share_of_atoms": 0.375, "formation_energy_eV_per_atom": -0.83, "structure_is_from": "the Materials Project"}, {"formula": "RbU2Te6", "space_group": "Amm2", "share_of_atoms": 0.375, "formation_energy_eV_per_atom": -0.968, "structure_is_by_analogy": true}, {"formula": "Rb2UTe3", "space_group": "C2/m", "share_of_atoms": 0.25, "formation_energy_eV_per_atom": -1.212, "structure_is_from": "the Materials Project"}], "energy_above_that_mixture_meV_per_atom": -8}, "notes_on_the_results": {"notes": ["Through its 8 Te, U shares faces with 2 Ti, edges with 2 U, and corners with 2 U and 2 Ti. Through its 6 Te, Ti shares faces with 2 U and 2 Ti, and corners with 2 U. That count leaves out Rb.", "The relaxed crystal is itself among the listed phases, one built by analogy with a form of CsUTiTe₅.", "The magnetic order is undecided, since the lowest states are too close to rank with confidence.", "It has no gap, as the valence and conduction bands overlap, by at least 0.67 eV. DFT can miss strong correlation in the 5f bands of uranium, so the real states at the Fermi level may be quite different.", "With spin–orbit coupling it has no gap, as the valence and conduction bands overlap by at least 0.53 eV. Without it there is none, as they overlap by at least 0.67 eV. The two overlaps come from different k-points, so a change in them needn't all be the coupling's."]}, "run_times": {"relaxation_and_ground_state": ["The learned potential PET-OMat, first guess at the structure, which DFT may not use (16 atoms): 13 s on 4 vCPUs (AMD EPYC).", "r²SCAN+rVV10 single point (16 atoms, 24 k-points, spin-polarised): 2.0 min on 4 vCPUs (Intel Xeon).", "r²SCAN+rVV10 single point, 15 runs: from 15 s (16 atoms, 72 k-points, light settings) to 1.7 min (32 atoms, 36 k-points, spin-polarised, light settings) on 16 vCPUs (Intel Xeon), summing to 11 min.", "r²SCAN+rVV10 relaxation, 4 runs (spin-polarised): from 6.2 min (16 atoms, 192 k-points, 4 steps) to 12 min (32 atoms, 96 k-points, 4 steps) on 16 vCPUs, summing to 33 min.", "r²SCAN+rVV10 single point, 3 runs (spin-polarised, light settings): from 78 s (16 atoms, 72 k-points) to 3.3 min (32 atoms, 36 k-points) on 16 vCPUs (Intel Xeon), summing to 7.8 min.", "r²SCAN+rVV10 single point with band energies, 3 runs (32 atoms, 96 k-points, spin-polarised): from 1.8 min (bands at 15 k-points) to 4.3 min (bands at 64 k-points) on 16 vCPUs (Intel Xeon), summing to 8.7 min.", "r²SCAN+rVV10 single point with density of states (32 atoms, 30 k-points, 240-point k-mesh for the density of states, spin-polarised): 2.1 min on 16 vCPUs (Intel Xeon).", "r²SCAN+rVV10+SOC single point with density of states (32 atoms, 30 k-points, 240-point k-mesh for the density of states): 14 min on 16 vCPUs (Intel Xeon).", "r²SCAN+rVV10+SOC single point with band energies (32 atoms, 30 k-points, bands at 14 k-points): 5.4 min on 16 vCPUs (Intel Xeon).", "Together these used 22 vCPU-hours."]}}